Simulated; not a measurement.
{"formula": "NiGeS3", "space_group": "C2/m", "property": "relaxed structure and formation energy", "method": {"name": "r²SCAN+rVV10", "program": "dft", "known_error": "On crystals of molecules or chains in our tests, it missed measured formation enthalpies by 0.07 eV per atom and volumes by 3% on average. Its competing phases and elements may have used any of our builds. Put on one zero, their energies agreed within 0.13 meV per atom in nine of ten, but about one magnetic run in fifty ended in another state."}, "notes": ["The hull is built from a list of measured and predicted phases of these elements, in the same method. Most of those were relaxed by a learned potential and then loosely by DFT, which in a few left the potential's cell as it was.", "In our tests the cohesive energies of 22 transition metals missed by 0.4 eV per atom on average, and a compound carries its elements' errors in proportion.", "A label such as S1 counts that element's sites, in the structure's order.", "Our list of phases has no other structure of this formula, so none was compared."], "caution": "Some of these results are doubtful; see the notes after them.", "structure": {"cell": {"a": 14.129, "b": 3.339, "c": 8.877, "beta": 105.19}, "sites": [["Ni", "4i", 0.1152, 0, 0.4666], ["Ge", "4i", 0.4143, 0, 0.2013], ["S", "4i", 0.1293, 0, 0.9648], ["S", "4i", 0.3234, 0, 0.3742], ["S", "4i", 0.4225, 0, 0.6997]], "relaxed_in": "r²SCAN+rVV10", "before_relaxation": {"source": "a guess, made by putting other elements into another crystal's structure, and relaxing or resizing it with learned potentials", "space_group": "C2/m", "cell": {"a": 15.123, "b": 3.348, "c": 9.461, "beta": 107.75}, "sites": [["Ni", "4i", 0.1056, 0, 0.4725], ["Ge", "4i", 0.4192, 0, 0.2111], ["S", "4i", 0.1244, 0, 0.947], ["S", "4i", 0.3385, 0, 0.3747], ["S", "4i", 0.4263, 0, 0.6864]]}}, "values": {"formation_energy_eV_per_atom": -0.414, "energy_above_hull_meV_per_atom": 32, "cohesive_energy_eV_per_atom": 4.05, "band_gap_eV": 0.98, "gap_is_direct": false, "least_direct_gap_eV": 1.21, "density_g_per_cm3": 3.74, "volume_Å3_per_atom": 20.2, "magnetic_order": "none", "dimensions_of_bonding": 1, "is_polar": false, "nearest_neighbours_Å": {"Ni–S": 2.2, "Ge–S": 2.21}, "neighbours": {"Ni": "4 S (2 at 2.20 and 2 at 2.21 Å) [NiS₄ square, angles 81 to 99°]", "Ge": "4 S (2 at 2.21, 1 at 2.24 and 1 at 2.25 Å) [GeS₄ tetrahedron, angles 98 to 117°]", "S1": "2 Ge at 2.21 Å (98° apart)", "S2": "2 Ni at 2.21 Å and 1 Ge at 2.25 Å", "S3": "2 Ni at 2.20 Å and 1 Ge at 2.24 Å"}, "shortest_distances_of_other_pairs_Å": {"Ni–Ni": 3.34, "Ge–Ge": 3.34, "Ni–Ge": 3.51}, "lowest_mixture_of_other_formulas": [{"formula": "GeS2", "space_group": "I-42d", "share_of_atoms": 0.514, "formation_energy_eV_per_atom": -0.399, "structure_is_from": "the Materials Project"}, {"formula": "Ni3S4", "space_group": "Fd-3m", "share_of_atoms": 0.4, "formation_energy_eV_per_atom": -0.506, "structure_is_from": "the Materials Project"}, {"formula": "NiGeS", "space_group": "Pmn2_1", "share_of_atoms": 0.086, "formation_energy_eV_per_atom": -0.446, "structure_is_from": "our own calculations"}], "energy_above_that_mixture_meV_per_atom": 32}, "notes_on_the_results": {"notes": ["DFT reaches this structure both by itself and after a learned potential has taken the relaxation's first steps. No distortion of lower symmetry was looked for, except any that an order of spins or orbitals brings, so the crystal may be unstable against one.", "Through its 4 S, Ni shares edges with 2 Ni, and corners with 4 Ge. Through its 4 S, Ge shares corners with 4 Ni and 2 Ge (Ge–S–Ge 98°).", "The strongest bonds, judged by their lengths, form chains, and the shortest contact between those is Ni–S at 3.25 Å.", "The formation energy is relative to ferromagnetic fcc Ni, diamond Ge and orthorhombic S₈.", "No moments survive from a start with parallel spins.", "The band gap is indirect, from a point near k = (0.28, 0, 0.43) to a point near k = (0.08, 0.23, 0.48). The least direct gap lies at a point near k = (0.31, 0.22, 0.44). Here k is in the reciprocal axes of the conventional cell.", "At its size, the gap in r²SCAN+rVV10 is typically 20 to 40% too narrow, by our tests, and can be under half the real one."]}, "run_times": {"relaxation_and_ground_state": ["The learned potential PET-OMat, first guess at the structure, which DFT may not use (10 atoms): 9 s on 4 vCPUs (Intel Xeon).", "r²SCAN+rVV10 single point, 2 runs (10 atoms, spin-polarised): 25 s (40 k-points) and 28 s (60 k-points) on 4 vCPUs (Intel Xeon).", "r²SCAN+rVV10 relaxation, 3 runs (10 atoms): from 8 s (240 k-points, 2 steps) to 15 s (40 k-points, 11 steps) on 16 vCPUs (AMD EPYC), summing to 32 s.", "r²SCAN+rVV10 relaxation, 2 runs (10 atoms, 36 k-points): 22 s (5 steps) and 23 s (6 steps) on 4 vCPUs (Intel Xeon).", "r²SCAN+rVV10 single point with band energies (10 atoms, 60 k-points, bands at 104 k-points): 8 s on 16 vCPUs (AMD EPYC).", "r²SCAN+rVV10 single point with band energies, 2 runs (10 atoms, 60 k-points): 19 s (bands at 27 k-points) and 23 s (bands at 41 k-points) on 4 vCPUs (Intel Xeon).", "Together these used 21 vCPU-minutes."]}}